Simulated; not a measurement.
{"formula": "(N2H6)(C2O2N8)", "space_group": "P-1", "property": "effective masses", "method": {"name": "r²SCAN+rVV10 without spin–orbit coupling or phonons, as the bare bands' conductivity masses, averaged over each edge's carriers at 300 K", "program": "The DFT code and BoltzTraP2 26.3.1"}, "notes": ["A carrier's mass is the harmonic mean over directions.", "The distance to the next band is the least at one k-point, among the states within 0.1 eV of the edge.", "Coordinates of k are in the reciprocal axes of the conventional cell.", "The remaining notes are on the crystal's structure and ground state.", "In a crystal of molecules, the gap in r²SCAN+rVV10 was typically 35 to 45% narrower than by G₀W₀ in our tests."], "structure": {"cell": {"a": 4.753, "b": 5.79, "c": 6.663, "alpha": 97.56, "beta": 91.82, "gamma": 110}, "sites": [["C", "2i", 0.0792, 0.4172, 0.0118], ["H", "2i", 0.2298, 0.7827, 0.449], ["H", "2i", 0.3992, 0.2072, 0.5655], ["H", "2i", 0.4822, 0.8547, 0.665], ["O", "2i", 0.1283, 0.2871, 0.6606], ["N", "2i", 0.1652, 0.2892, 0.8554], ["N", "2i", 0.177, 0.366, 0.1844], ["N", "2i", 0.3156, 0.159, 0.9312], ["N", "2i", 0.3201, 0.2089, 0.1287], ["N", "2i", 0.453, 0.8704, 0.5107]], "relaxed_in": "r²SCAN+rVV10", "starting_structure": "a measured one from the Crystallography Open Database"}, "values": {"electron_mass_mₑ": 3.8, "electron_masses_by_direction_mₑ": {"along a": 1.4, "at 3° from the normal to the ab plane": 18, "at 12° from the normal to the ac plane": 41}, "electron_density_of_states_mass_mₑ": 8.0, "effective_density_of_conduction_states_at_300_K_per_cm3": 5.6e+20, "conduction_bottom_at": "zone-boundary point k = (0.5, 0, −0.5)", "distance_to_the_next_conduction_band_eV": 0.58, "hole_mass_mₑ": 4.4, "hole_masses_by_direction_mₑ": {"at 18° from b": 2.1, "at 10° from c": 5.7, "at 3° from the normal to the bc plane": 41}, "hole_density_of_states_mass_mₑ": 7.0, "effective_density_of_valence_states_at_300_K_per_cm3": 4.6e+20, "valence_top_at": "zone-boundary point k = (0, 0, 0.5)", "distance_to_the_next_valence_band_eV": 0.48}, "ground_state": {"method": "r²SCAN+rVV10", "program": "dft", "energy_above_hull_meV_per_atom": 458, "magnetic_order": "none"}, "notes_on_the_results": {"on_the_method": {"known_error": "We have no test on crystals of molecules or on bands as narrow as its electrons' and holes', whose masses depend strongly on the functional, and whose real carriers often hop as small polarons."}}, "run_times": {"this_property": ["r²SCAN+rVV10 single point with band energies, 5 runs (20 atoms, 60 k-points): from 8 s (bands at 170 k-points) to 11 s (bands at 309 k-points) on 16 vCPUs (AMD EPYC), summing to 47 s.", "BoltzTraP2, band interpolation and Boltzmann transport (20 atoms, 3 bands, 704 irreducible k-points): 15 s on 4 vCPUs (AMD EPYC).", "Together these used 14 vCPU-minutes."]}}